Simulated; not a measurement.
{"reaction": "[CrO₂(O₂)(OH)]⁻ + H₂O₂ ⇌ [CrO(O₂)₂(OH)]⁻ + H₂O", "what": "Exchange of hydroxide, oxide or water for H₂O₂, to give Cr(VI) with 2 × peroxide, at a net charge of −1", "ligand": {"name": "peroxide", "as_a_neutral_molecule": "H₂O₂", "SMILES_without_its_movable_protons,_and_with_its_donors_numbered": "[O-:1][O-:2]"}, "about": "An equilibrium in water at 25 °C and infinite dilution, of the sort that decides what wet etches, cleans and polishes dissolve and keep in solution. A complex here has one central atom, and is given in its lowest form found, with whatever number of bound waters that has. Ions and ligands are crossed to fill series, so many of these species would really precipitate, polymerise or react further, or form too slowly to be seen, and none of that is considered.", "series": ["Exchange of hydroxide, oxide or water for H₂O₂, to give M(VI) with 2 × peroxide, at a net charge of −1", "Exchange of hydroxide, oxide or water for L, with a charge of 0, to give Cr(VI) with 2 × L, at a net charge of −1", "Exchange of hydroxide, oxide or water for H₂O₂, to give Cr(VI) with n × peroxide, at a net charge of −1", "Exchange of hydroxide, oxide or water for H₂O₂, to give Cr(VI) with 2 × peroxide, at a net charge of q"], "method": {"solvent": "There are two models of the water, both inside a continuum. The fuller one gives each solute 12 explicit outer waters, beyond any that are bound to its centre. The other has no outer waters. The continuum has no hydrogen bonds, and hydrates small or highly charged ions too weakly, so without outer waters a reaction that neutralises charge is often too favourable by many powers of ten.", "structures": "The learned potential OrbMol-v2, with a cheap continuum and corrections from DFT, searched the number of bound waters, the donors, the protons' places, the shape and the conformation. The lowest forms were then relaxed in B3LYP-D4 by PySCF, in C-PCM water with SMD's radii, with def2-SVP on H to F, def2-TZVP on heavier atoms (less the main groups' f functions), and diffuse functions on N, chalcogens and halogens. They were ranked by their free energy in ωB97M-V, the main method, less 8 kJ/mol for each bound water, which is our estimate of its gain from outer waters. The lowest was given outer waters, as were any close second and any likely form with one or two more bound waters, which may last only among outer ones. The lowest of those was then taken, by that method and the potential's vibrations, or by DFT's own where those were in doubt. It's used in every method. The model with no outer waters uses the form from which that cluster was begun, which needn't be its own lowest. Except under its clusters, a species is described below as it is with no outer waters.", "outer_waters": "The learned potential searched about 250 arrangements of the outer waters on that form, and B3LYP-D4 relaxed the whole of the likeliest cluster in which the solute keeps its protons and ligands. Its vibrations are from one-sided differences of DFT's forces, less the potential's estimate of their anharmonic error. A solute X has the chemical potential of X(H₂O)₁₂, less that of (H₂O)₁₂ at a twelfth of the liquid's concentration. One minimum so stands for the liquid's many arrangements. Bound waters may come off as it relaxes, which leaves more than 12 outer ones, and those further ones are subtracted at water's own chemical potential. The solute's conformation isn't searched again among the waters, so it may keep an inner hydrogen bond that they would really open. A free ligand, or an ion with only water's ligands, usually has the mean of two or three independent searches. Any CCSD(T) value with outer waters is ωB97M-V's, plus what CCSD(T) changes in the reaction without them, in which each proton is for this counted as H₃O⁺ less H₂O. There is none if a species has another form among the waters.", "free_energies": "All methods share the terms for nuclear motion: a rigid rotor with B3LYP-D4's unscaled harmonic vibrations, from differences of its forces, with Grimme's free-rotor entropy for modes under about 100 cm⁻¹. Small imaginary wavenumbers, which waters' nearly free turns often give, count as real. The terms include the spin's multiplicity and the symmetry number, which for a complex and its clusters is that of its donors on the nearest ideal polyhedron, halved if it's chiral and its ligand isn't. A linear complex has the whole molecule's, if that is larger. Other forms, conformers and orbital degeneracy aren't counted. Solutes are at 1 mol/L, and water is the pure liquid.", "stand_ins": "So it searched again, with a closed-shell element standing in for the centre, for the forms and outer waters of [CrO₂(O₂)(OH)]⁻, and for the forms and outer waters of [CrO(O₂)₂(OH)]⁻. DFT relaxed both results with the real element, and the second was taken if it was clearly lower or a new form.", "energies": "Final energies are single points by PySCF, in the def2-TZVPD basis with density fitting, in SMD's continuum of water at 25 °C, with SMD18's radii for Br and I and at least 2 Å for each metal. Elements past Kr have def2's scalar-relativistic core potentials, and there is no other relativity, no spin–orbit coupling and no counterpoise correction. The second continuum is C-PCM, with 1.2 times the van der Waals radii (1.32 Å for H, and at least 2.4 Å for metals) and no surface tensions. The values in a vacuum are on the same structures. There most ions with two or more negative charges don't bind their last electrons, which only the basis holds in. CCSD(T) is a composite estimate of its basis limit in a vacuum, with ωB97M-V's solvation energy added: Hartree–Fock in quadruple zeta, MP2's correlation extrapolated from triple and quadruple zeta (both by PySCF), and Psi4's DLPNO-CCSD(T) less its local MP2 in triple zeta, with its normal cut-offs, but for a tight one on pairs and looser ones on triples. The bases are jun-cc-pV(n+d)Z for H, B to F and Al to Cl, cc-pwCVnZ for the d block, and aug-cc-pwCVnZ less its highest diffuse shell for the heavier p block, with core potentials from Cu on. The d block's outer cores and the heavier p block's d shells are correlated, and other cores are frozen. On 14 small reactions of ours, the local approximation was 0.014 eV (0.6% of their mean size) from canonical CCSD(T) on average, and at most 0.04 eV (3%), and bound every complex a little too weakly. The local approximation can err more for a metal's oxo ions than for other species. On seven such reactions it was within 0.04 eV of canonical CCSD(T) for four, and off by 1.0, 2.2 and 2.3 powers of ten for the rest, the last being for HMnO₄'s pKa with no outer waters, which it puts at −2.0 against the canonical −4.3 (about 50% off).", "water": "With outer waters, a water molecule's chemical potential is the step from (H₂O)₁₂ to (H₂O)₁₃, by the means of about 16 searches of each. Without them, it's that of one molecule in the continuum, at 55.34 mol/L.", "properties": "Charges, spins and Wiberg's bond orders are of ωB97M-V's orbitals in SMD, in intrinsic atomic orbitals that are built on the free atoms' Hartree–Fock orbitals. The frontier levels are that calculation's too, where the lowest empty one is often a diffuse state, and the dipole is about the centre of mass.", "tests": "Of 464 species that were searched again with twice the starts, 13 came out over 14 kJ/mol lower with outer waters, which is 2.5 powers of ten in a constant, and 13 as much higher. The largest fall was 25 kJ/mol. Of 925 searches of outer waters on ions that had several, 1 ended over 25 kJ/mol above their middle one, or the lower of two. Such a stray is left out, but wouldn't be noticed in a complex with a ligand, which nearly always has only one. In 189 reactions with no outer waters, ωB97M-V/def2-QZVPPD was 2.9 kJ/mol from the main method on average (4.2% of their free energies' mean size). In 189 reactions with no outer waters, ωB97M-V by Psi4 was 0.9 kJ/mol from the main method on average (1.3% of their free energies' mean size).", "runs": "The runs below include those on rival forms, whose warnings needn't apply to the forms that are used."}, "doubts": ["Some of these results are doubtful; see the notes after them."], "results": [{"model": "with 12 outer waters", "equation": "[CrO₂(O₂)(OH)]⁻ + H₂O₂ ⇌ [CrO(O₂)₂(OH)]⁻ + H₂O", "known_error": "We found too few measured constants of this sort to check it. As a rough guide, this is the check of our binding constants. Against 553 binding constants that were measured, or follow from measured constants, ωB97M-V's values with 12 outer waters were 2.5 powers of ten off on average (50% of their mean size), with a mean error of +1.8.", "scatter": "Independent searches of one solute's outer waters scatter by about 6 kJ/mol, which here is a standard deviation of about 1.5 in the value.", "log₁₀ K of exchange": {"ωB97M-V": 5.2, "PBE0-D3(BJ)": 5.6, "r²SCAN-D4": 5.6, "CCSD(T)": 5.9}, "agreement": "The 4 methods agree in sign, and span 0.7, or 13% of ωB97M-V's value. They share the structures and the model of the water, whose errors aren't in that spread."}, {"model": "with no outer waters", "equation": "[CrO₂(O₂)(OH)]⁻ + H₂O₂ ⇌ [CrO(O₂)₂(OH)]⁻ + H₂O", "known_error": "We found too few measured constants of this sort to check it. As a rough guide, this is the check of our binding constants. Against 553 binding constants that were measured, or follow from measured constants, ωB97M-V's values with no outer waters were 9.3 powers of ten off on average (185% of their mean size), with a mean error of +9.3.", "log₁₀ K of exchange": {"ωB97M-V": 2.7, "PBE0-D3(BJ)": 2.5, "r²SCAN-D4": 4.0, "LC-ωPBE-D3(BJ)": 3.0, "CCSD(T)": 3.4}, "agreement": "The 5 methods agree in sign, and span 1.5, or 56% of ωB97M-V's value. They share the structures and the model of the water, whose errors aren't in that spread.", "in_another_continuum": {"ωB97M-V in C-PCM": 3.1}}], "free_energy's_parts_kJ_per_mol": {"ωB97M-V energy in a vacuum": -42.2, "ωB97M-V SMD solvation": 12.0, "B3LYP-D4 nuclear motion, with spin and symmetry": 14.6, "total with no outer waters": -15.5, "ωB97M-V change to the model with outer waters": -13.9, "total with 12 outer waters": -29.5}, "species": [{"species": "[CrO₂(O₂)(OH)]⁻", "spin": "singlet", "coordination_number": 5, "shape": "irregular, and nearest to trigonal bipyramidal", "bonds_to_the_centre": [{"donor": "O of O₂", "B3LYP-D4_lengths_Å": [1.824, 1.857], "ωB97M-V_bond_orders": [0.7, 0.61]}, {"donor": "O", "B3LYP-D4_lengths_Å": [1.586, 1.587], "ωB97M-V_bond_orders": [1.69, 1.69]}, {"donor": "OH", "B3LYP-D4_lengths_Å": [1.831], "ωB97M-V_bond_orders": [0.68]}], "ωB97M-V_charges_e": {"Cr": 1.42, "O₂": -0.84, "O, on average": -0.57, "OH": -0.44}, "most_positive_proton": {"on": "O", "ωB97M-V_charge_e": 0.4, "B3LYP-D4_bond_length_Å": 0.971}, "ωB97M-V_levels_eV": {"highest filled": -9.534, "lowest empty": -0.587}, "ωB97M-V_dipole_D": 1.77, "ωB97M-V_SMD_solvation_energy_kJ_per_mol": -247.6, "CCSD_T1_diagnostic": 0.0331, "B3LYP-D4_zero_point_energy_kJ_per_mol": 66.8, "symmetry_number": 1, "searched": {"relaxations by the learned potential": 264, "constitutions ranked by DFT": 18, "forms that DFT began to relax": 12}, "other_forms": [{"form": "[CrO₃(HO₂)]⁻", "spin": "singlet", "shape": "tetrahedral", "donors": {"O of HO₂": 1, "O": 3}, "the_ligands'_movable_protons_are_on": {"O": 1}, "free_energy_above_it_with_no_outer_waters_kJ_per_mol": {"ωB97M-V": 9.8, "PBE0-D3(BJ)": 7.6, "r²SCAN-D4": 11.5, "LC-ωPBE-D3(BJ)": 11.6}}], "forms_compared_with_outer_waters": {"about": "Each is from its own search, and as DFT left it. Their free energies are by ωB97M-V and the learned potential's vibrations, and are unsure by about 10 kJ/mol. ", "forms": [{"form": "[CrO₂(O₂)(OH)]⁻", "spin": "singlet", "shape": "trigonal bipyramidal", "donors": {"O of O₂": 2, "O": 2, "OH": 1}, "free_energy_kJ_per_mol": 0}, {"form": "[CrO₃(HO₂)]⁻", "spin": "singlet", "shape": "tetrahedral", "donors": {"O of HO₂": 1, "O": 3}, "the_ligands'_movable_protons_are_on": {"O": 1}, "free_energy_kJ_per_mol": 4}]}, "its_clusters_with_outer_waters": [{"hydrogen_bonds_given_to_the_outer_waters": 1, "hydrogen_bonds_taken_from_them": 5, "ωB97M-V_charge_on_them_e": -0.13, "B3LYP-D4_bonds_to_the_centre_Å": {"O of O₂": [1.819, 1.859], "O": [1.588, 1.595], "OH": [1.809]}, "ωB97M-V_chemical_potential_less_that_with_no_outer_waters_kJ_per_mol": 20.8}]}, {"species": "H₂O₂", "spin": "singlet", "the_ligands'_movable_protons_are_on": {"O": 2}, "most_positive_proton": {"on": "O", "ωB97M-V_charge_e": 0.427, "B3LYP-D4_bond_length_Å": 0.975}, "ωB97M-V_most_negative_donor's_charge_e": -0.43, "ωB97M-V_levels_eV": {"highest filled": -11.226, "lowest empty": 1.436}, "ωB97M-V_dipole_D": 2.77, "ωB97M-V_SMD_solvation_energy_kJ_per_mol": -37.8, "CCSD_T1_diagnostic": 0.012, "B3LYP-D4_zero_point_energy_kJ_per_mol": 68.7, "symmetry_number": 2, "searched": {"relaxations by the learned potential": 88, "constitutions ranked by DFT": 1, "forms that DFT began to relax": 1}, "its_clusters_with_outer_waters": [{"hydrogen_bonds_given_to_the_outer_waters": 2, "hydrogen_bonds_taken_from_them": 3, "ωB97M-V_charge_on_them_e": 0.06, "ωB97M-V_chemical_potential_less_that_with_no_outer_waters_kJ_per_mol": 17.4}, {"hydrogen_bonds_given_to_the_outer_waters": 2, "hydrogen_bonds_taken_from_them": 3, "ωB97M-V_charge_on_them_e": 0.05, "ωB97M-V_chemical_potential_less_that_with_no_outer_waters_kJ_per_mol": 14.0}, {"hydrogen_bonds_given_to_the_outer_waters": 2, "hydrogen_bonds_taken_from_them": 3, "ωB97M-V_charge_on_them_e": 0.04, "ωB97M-V_chemical_potential_less_that_with_no_outer_waters_kJ_per_mol": 11.1}]}, {"species": "[CrO(O₂)₂(OH)]⁻", "spin": "singlet", "coordination_number": 6, "shape": "irregular, and nearest to pentagonal pyramidal", "bonds_to_the_centre": [{"donor": "O of O₂", "B3LYP-D4_lengths_Å": [1.826, 1.836, 1.841, 1.851], "ωB97M-V_bond_orders": [0.71, 0.7, 0.68, 0.67]}, {"donor": "O", "B3LYP-D4_lengths_Å": [1.548], "ωB97M-V_bond_orders": [1.97]}, {"donor": "OH", "B3LYP-D4_lengths_Å": [1.87], "ωB97M-V_bond_orders": [0.61]}], "ωB97M-V_charges_e": {"Cr": 1.39, "O₂, on average": -0.75, "O": -0.4, "OH": -0.48}, "most_positive_proton": {"on": "O", "ωB97M-V_charge_e": 0.388, "B3LYP-D4_bond_length_Å": 0.971}, "ωB97M-V_levels_eV": {"highest filled": -9.48, "lowest empty": -0.487}, "ωB97M-V_dipole_D": 2.14, "ωB97M-V_SMD_solvation_energy_kJ_per_mol": -242.6, "CCSD_T1_diagnostic": 0.0303, "B3LYP-D4_zero_point_energy_kJ_per_mol": 76.7, "symmetry_number": 1, "searched": {"relaxations by the learned potential": 352, "constitutions ranked by DFT": 26, "forms that DFT began to relax": 18}, "other_forms": [{"form": "[CrO₂(HO₂)(O₂)]⁻", "spin": "singlet", "shape": "trigonal bipyramidal", "donors": {"O of O₂": 2, "O of HO₂": 1, "O": 2}, "the_ligands'_movable_protons_are_on": {"O": 1}, "free_energy_above_it_with_no_outer_waters_kJ_per_mol": {"ωB97M-V": 2.9, "PBE0-D3(BJ)": -0.7, "r²SCAN-D4": -0.1, "LC-ωPBE-D3(BJ)": 6.1}}], "B3LYP-D4_harmonic_wavenumbers_cm⁻¹": "138 140 282 294 303 349 355 389 469 512 553 621 653 929 996 1008 1066 3766", "B3LYP-D4_atoms_Å": "Cr 0.000 0.000 0.000; O -1.012 -1.407 0.605; O -0.254 -0.820 1.629; O 0.504 1.499 0.963; O -0.027 1.800 -0.302; O 1.311 -0.567 -0.597; O -1.217 -0.083 -1.417; H -1.090 0.675 -2.011", "forms_compared_with_outer_waters": {"about": "Each is from its own search, and as DFT left it. Their free energies are by ωB97M-V and the learned potential's vibrations, and are unsure by about 10 kJ/mol. ", "forms": [{"form": "[CrO(O₂)₂(OH)]⁻", "spin": "singlet", "shape": "pentagonal pyramidal", "donors": {"O of O₂": 4, "O": 1, "OH": 1}, "free_energy_kJ_per_mol": 0}, {"form": "[CrO₂(HO₂)(O₂)]⁻", "spin": "singlet", "shape": "trigonal bipyramidal", "donors": {"O of O₂": 2, "O of HO₂": 1, "O": 2}, "the_ligands'_movable_protons_are_on": {"O": 1}, "free_energy_kJ_per_mol": 28}]}, "its_clusters_with_outer_waters": [{"hydrogen_bonds_given_to_the_outer_waters": 1, "hydrogen_bonds_taken_from_them": 4, "ωB97M-V_charge_on_them_e": -0.18, "B3LYP-D4_bonds_to_the_centre_Å": {"O of O₂": [1.828, 1.835, 1.837, 1.859], "O": [1.544], "OH": [1.863]}, "ωB97M-V_chemical_potential_less_that_with_no_outer_waters_kJ_per_mol": 12.0}], "the_first_cluster's_B3LYP-D4_atoms_Å": "Cr 0.000 0.000 0.000; O -1.344 -1.066 0.632; O -0.370 -0.844 1.615; O 0.904 1.256 0.986; O 0.507 1.745 -0.269; O 1.051 -0.895 -0.691; O -1.261 0.323 -1.332; H -0.986 0.995 -2.008; O -1.072 4.110 -0.216; H -1.454 4.234 0.685; H -0.581 3.264 -0.174; O -3.718 2.062 2.015; H -3.703 1.820 1.058; H -3.281 2.939 2.067; O -0.988 2.059 -3.419; H -1.708 2.652 -3.111; H -1.423 1.414 -4.024; O -2.924 3.604 -2.097; H -3.381 4.406 -2.390; H -2.279 3.892 -1.393; O -0.401 3.064 3.917; H -0.851 2.183 3.816; H -0.449 3.269 4.862; O -2.611 -1.538 -2.705; H -2.076 -0.905 -2.154; H -3.542 -1.329 -2.456; O -5.117 -0.662 -1.853; H -5.655 -0.310 -2.577; H -4.699 0.131 -1.432; O -3.682 1.349 -0.660; H -3.627 2.182 -1.179; H -2.795 0.934 -0.818; O -2.132 0.020 -4.942; H -2.980 0.246 -5.354; H -2.363 -0.594 -4.201; O -1.786 -3.923 -1.585; H -2.112 -3.097 -2.018; H -1.932 -4.618 -2.243; O -2.150 4.372 2.306; H -1.498 4.006 2.960; H -2.415 5.240 2.644; O -1.765 0.767 3.459; H -1.241 0.219 2.838; H -2.493 1.152 2.909"}], "notes_on_the_results": {"doubts": ["[CrO₂(O₂)(OH)]⁻: CCSD's T1 diagnostic is large, at 0.033, so CCSD(T) is less sure than usual.", "[CrO(O₂)₂(OH)]⁻: CCSD's T1 diagnostic is large, at 0.030, so CCSD(T) is less sure than usual."]}, "run_times": ["a search by a learned potential (OrbMol-v2, with a cheap continuum), with single points and forces by B3LYP-D4 in C-PCM water in PySCF, 2 runs (10 to 14 atoms): 135 to 151 s each on 8 vCPUs (AMD EPYC, Intel Xeon).", "relaxation of the likeliest forms by B3LYP-D4 in C-PCM water, in PySCF, 4 runs (3 to 10 atoms): 17 to 237 s each on 4 vCPUs (AMD EPYC).", "a search by a learned potential (OrbMol-v2, with a cheap continuum and a closed-shell stand-in for the centre), with single points and forces by B3LYP-D4 in C-PCM water in PySCF, 2 runs (10 to 14 atoms): 120 to 367 s each on 8 vCPUs (AMD EPYC).", "a search by a learned potential (OrbMol-v2, with a cheap continuum), with single points by B3LYP-D4 in C-PCM water in PySCF, 2 runs (3 to 4 atoms): 18 to 24 s each on 8 vCPUs (AMD EPYC, Intel Xeon).", "vibrations by B3LYP-D4 in C-PCM water, in PySCF, 6 runs (3 to 8 atoms): 5 to 187 s each on 4 vCPUs (AMD EPYC).", "def2-TZVPD single points in PySCF, in four functionals in SMD water, and in ωB97M-V also in C-PCM and a vacuum, 6 runs (3 to 8 atoms): 11 to 260 s each on 4 vCPUs (AMD EPYC).", "a search of outer waters by a learned potential (OrbMol-v2, with a cheap continuum), 7 runs (40 to 44 atoms): 407 to 723 s each on 32 vCPUs (AMD EPYC, Intel Xeon).", "relaxation with outer waters by B3LYP-D4 in C-PCM water, in PySCF, 11 runs (40 to 44 atoms): 251 to 2,244 s each on 16 vCPUs (AMD EPYC, Intel Xeon).", "a search of outer waters by a learned potential (OrbMol-v2, with a cheap continuum), with a closed-shell stand-in for the centre, 4 runs (43 to 44 atoms): 728 to 991 s each on 32 vCPUs (AMD EPYC, Intel Xeon).", "def2-TZVPD single points in PySCF, in three functionals in SMD water, 4 runs (43 to 44 atoms): 1,121 to 1,991 s each on 16 vCPUs (AMD EPYC, Intel Xeon).", "vibrations with outer waters by B3LYP-D4 in C-PCM water, in PySCF, 5 runs (40 to 44 atoms): 796 to 2,634 s each on 32 vCPUs (AMD EPYC, Intel Xeon).", "def2-TZVPD single points in PySCF, in three functionals in SMD water, 3 runs (40 atoms): 822 to 1,223 s each on 8 vCPUs (AMD EPYC).", "relaxation of the likeliest forms by B3LYP-D4 in C-PCM water, in PySCF, 2 runs (11 atoms): 210 to 255 s each on 8 vCPUs (AMD EPYC, Intel Xeon)."]}